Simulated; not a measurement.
{"formula": "Sc2Rh3Si5", "space_group": "Ibam", "property": "Bader charges", "method": {"name": "r²SCAN, with Bader's analysis of the density", "program": "our DFT code", "known_error": "In our tests on over 100 crystals, our DFT code's and VASP's mean charges of an element differed by 0.01 e in the median, and by about 0.3 e at most, in perchlorates, where our DFT code's match a calculation with all the electrons."}, "notes": ["Sites are numbered by element in the order of the structure's list, and are given only where an element's atoms differ by 0.05 e or more.", "A Bader charge is not an oxidation state: in a salt it's usually smaller, and in an alloy it also counts how the atoms share the space.", "Our own script averages the atoms' charges, and gives any maximum of the density on a bond between two like atoms of a non-metal or metalloid to those atoms.", "Electrons between the atoms, as in an electride, count as an atom's unless the density has a maximum there."], "caution": "The crystal's structure or ground state is in some doubt; see the notes after the results.", "values": {"mean_charges_e": {"Sc": 1.64, "Rh": -1.58, "Si": 0.3}, "charges_of_unlike_sites_e": {"Rh1": -1.1, "Rh2": -1.83, "Si1": 0.55, "Si2": 0.26, "Si3": 0.21}, "mean_basin_volumes_Å3": {"Sc": 11.3, "Rh": 20.6, "Si": 14.0}}, "structure": {"cell": {"a": 9.748, "b": 11.349, "c": 5.584}, "sites": [["Sc", "8j", 0.2278, 0.3669, 0], ["Rh", "4a", 0, 0, 0.25], ["Rh", "8j", 0.1106, 0.6409, 0], ["Si", "4b", 0.5, 0, 0.25], ["Si", "8g", 0, 0.2204, 0.25], ["Si", "8j", 0.1605, 0.1037, 0]], "relaxed_in": "r²SCAN", "starting_structure": "a calculated one from the Alexandria database"}, "ground_state": {"method": "r²SCAN", "program": "our DFT code", "energy_above_hull_meV_per_atom": 20, "magnetic_order": "none"}, "notes_on_the_results": {"notes": ["The remaining notes are on the crystal's structure and ground state.", "Another structure of this formula, one built by analogy with a form of Y₂Rh₃Si₅, in space group C2/c, lies 8 meV per atom below the crystal."]}, "run_times": {"this_property": ["Our DFT code, r²SCAN single point with Bader charges (20 atoms, 375 k-points): 26 s on 16 vCPUs (Intel Xeon)."]}}